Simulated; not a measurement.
{"series": "A free film of antipolar orthorhombic (Pbca) HfO2 with (100) faces, at its crystal's own lattice, bare", "what_changes": "the thickness", "about": "These values are gathered from the members' own records, and the series may have further members that aren't given here. A pair of members is compared in the methods that have both. The methods disagree on it if two put it in opposite orders, each by more than any stated margin, and it's otherwise too close to tell if one is within that margin. Signs are counted likewise. A percentage is null where the mean size is within the margin. Agreement between methods doesn't show that they're right.", "quantities": [{"quantity": "the mean surface energy of its two faces, in J/m²", "methods_and_checks": ["Single points, in VASP unless another code is named, on r²SCAN+rVV10 structures that the learned potential PET-MAD searched, at 0 K with static nuclei. One-shot HSE06 is HSE06's energy and levels on r²SCAN+rVV10's orbitals, without self-consistency. r²SCAN+rVV10's bare surface energies, as means over Wulff shapes, against 17 measured on oxides, nearly all by calorimetry on powders: 28% off on average (our mark is 25%), and 7 are too large in size; the changes between them are 79% off (mark 50%), and 37 of 49 go the right way. This missed our marks. The measurements disagree too: monoclinic ZrO2 has 3.45 J/m² by its heat of solution (Radha et al., 2009), and 1.93 by that of adsorbing water (Drazin and Castro, 2015). r²SCAN+rVV10's shifts of the outer atoms, against 18 from diffraction on TiO2, Al2O3, MgO and ZnO: 64% off on average (our mark is 40%), and 12 are too large in size; 16 of 18 have the right sign. This missed our marks. A search with twice the effort, from another seed, found a lower form, by over 0.02 J/m², in 0 of 40 bare films that keep their phase. The largest gain was 0.00 J/m², or 0% of their mean surface energy. The records give the forms so found, but a film with no such start may have missed as much."], "members": [{"member": "2 layers", "note": "A film that we count as having left this phase is 0.46 J/m² lower in r²SCAN+rVV10. Any faces with which it leaves its phase are passed over, so its faces needn't be those that it has at other thicknesses.", "r²SCAN+rVV10": 2.189, "r²SCAN": 1.949, "PBEsol": 1.785, "LDA": 1.996, "one-shot HSE06": 1.785, "HSE06": 1.779}, {"member": "3 layers", "note": "A film that we count as having left this phase is 0.81 J/m² lower in r²SCAN+rVV10. Any faces with which it leaves its phase are passed over, so its faces needn't be those that it has at other thicknesses. Its cut leaves two unlike faces.", "r²SCAN+rVV10": 2.693, "r²SCAN": 2.426, "PBEsol": 2.261, "LDA": 2.51, "one-shot HSE06": 2.255, "HSE06": 2.245}, {"member": "4 layers", "note": "A film that we count as having left this phase is 0.35 J/m² lower in r²SCAN+rVV10. Any faces with which it leaves its phase are passed over, so its faces needn't be those that it has at other thicknesses.", "r²SCAN+rVV10": 2.363, "r²SCAN": 2.107, "PBEsol": 1.943, "LDA": 2.163, "one-shot HSE06": 1.953, "HSE06": 1.946}, {"member": "5 layers", "note": "A film that we count as having left this phase is 0.49 J/m² lower in r²SCAN+rVV10. Any faces with which it leaves its phase are passed over, so its faces needn't be those that it has at other thicknesses. Its cut leaves two unlike faces.", "r²SCAN+rVV10": 2.454, "r²SCAN": 2.176, "PBEsol": 2.04, "LDA": 2.316, "one-shot HSE06": 2.007, "HSE06": 2.0}, {"member": "6 layers", "note": "A film that we count as having left this phase is 0.37 J/m² lower in r²SCAN+rVV10. Any faces with which it leaves its phase are passed over, so its faces needn't be those that it has at other thicknesses.", "r²SCAN+rVV10": 2.371, "r²SCAN": 2.112, "PBEsol": 1.949, "LDA": 2.168, "one-shot HSE06": 1.958, "HSE06": 1.951}, {"member": "7 layers", "note": "Its cut leaves two unlike faces.", "r²SCAN+rVV10": 2.437, "r²SCAN": 2.14, "PBEsol": 2.021, "LDA": 2.313, "one-shot HSE06": 1.965, "HSE06": 1.958}, {"member": "8 layers", "r²SCAN+rVV10": 2.371, "r²SCAN": 2.111, "PBEsol": 1.948, "LDA": 2.17, "one-shot HSE06": 1.956, "HSE06": 1.949}, {"member": "12 layers", "r²SCAN+rVV10": 2.371, "r²SCAN": 2.112, "PBEsol": 1.947, "LDA": 2.163, "one-shot HSE06": 1.956}], "agreement": {"margin": 0.02, "all methods": {"on_each_member's_sign": {"agree": 8, "disagree": 0}, "on_each_pair's_order": {"agree": 17, "disagree": 0, "too_close_to_tell": 11}}, "r²SCAN against r²SCAN+rVV10": {"on_each_member's_sign": {"agree": 8, "disagree": 0}, "on_each_pair's_order": {"agree": 21, "disagree": 0, "too_close_to_tell": 7}, "mean_difference": -0.264, "mean_absolute_difference_as_percent_of_the_mean_size": 11.0, "mean_absolute_difference_in_changes_between_members_as_percent_of_their_mean_size": 12.8}, "PBEsol against r²SCAN+rVV10": {"on_each_member's_sign": {"agree": 8, "disagree": 0}, "on_each_pair's_order": {"agree": 21, "disagree": 0, "too_close_to_tell": 7}, "mean_difference": -0.419, "mean_absolute_difference_as_percent_of_the_mean_size": 17.4, "mean_absolute_difference_in_changes_between_members_as_percent_of_their_mean_size": 6.4}, "LDA against r²SCAN+rVV10": {"on_each_member's_sign": {"agree": 8, "disagree": 0}, "on_each_pair's_order": {"agree": 21, "disagree": 0, "too_close_to_tell": 7}, "mean_difference": -0.181, "mean_absolute_difference_as_percent_of_the_mean_size": 7.5, "mean_absolute_difference_in_changes_between_members_as_percent_of_their_mean_size": 23.3}, "one-shot HSE06 against r²SCAN+rVV10": {"on_each_member's_sign": {"agree": 8, "disagree": 0}, "on_each_pair's_order": {"agree": 17, "disagree": 0, "too_close_to_tell": 11}, "mean_difference": -0.427, "mean_absolute_difference_as_percent_of_the_mean_size": 17.7, "mean_absolute_difference_in_changes_between_members_as_percent_of_their_mean_size": 17.6}, "HSE06 against r²SCAN+rVV10": {"on_each_member's_sign": {"agree": 7, "disagree": 0}, "on_each_pair's_order": {"agree": 14, "disagree": 0, "too_close_to_tell": 7}, "mean_difference": -0.436, "mean_absolute_difference_as_percent_of_the_mean_size": 18.1, "mean_absolute_difference_in_changes_between_members_as_percent_of_their_mean_size": 17.6}}}, {"quantity": "the film's energy over the compound's usual crystal, in meV per cation", "methods_and_checks": ["Single points, in VASP unless another code is named, on r²SCAN+rVV10 structures that the learned potential PET-MAD searched, at 0 K with static nuclei. One-shot HSE06 is HSE06's energy and levels on r²SCAN+rVV10's orbitals, without self-consistency. r²SCAN+rVV10's bare surface energies, as means over Wulff shapes, against 17 measured on oxides, nearly all by calorimetry on powders: 28% off on average (our mark is 25%), and 7 are too large in size; the changes between them are 79% off (mark 50%), and 37 of 49 go the right way. This missed our marks. The measurements disagree too: monoclinic ZrO2 has 3.45 J/m² by its heat of solution (Radha et al., 2009), and 1.93 by that of adsorbing water (Drazin and Castro, 2015). r²SCAN+rVV10's shifts of the outer atoms, against 18 from diffraction on TiO2, Al2O3, MgO and ZnO: 64% off on average (our mark is 40%), and 12 are too large in size; 16 of 18 have the right sign. This missed our marks. A search with twice the effort, from another seed, found a lower form, by over 0.02 J/m², in 0 of 40 bare films that keep their phase. The largest gain was 0.00 J/m², or 0% of their mean surface energy. The records give the forms so found, but a film with no such start may have missed as much."], "members": [{"member": "2 layers", "note": "A film that we count as having left this phase is 0.46 J/m² lower in r²SCAN+rVV10. Any faces with which it leaves its phase are passed over, so its faces needn't be those that it has at other thicknesses.", "r²SCAN+rVV10": 1820.0, "r²SCAN": 1643.7, "PBEsol": 1507.1, "LDA": 1666.8, "one-shot HSE06": 1521.6, "HSE06": 1517.2}, {"member": "3 layers", "note": "A film that we count as having left this phase is 0.81 J/m² lower in r²SCAN+rVV10. Any faces with which it leaves its phase are passed over, so its faces needn't be those that it has at other thicknesses. Its cut leaves two unlike faces.", "r²SCAN+rVV10": 1497.0, "r²SCAN": 1371.4, "PBEsol": 1279.3, "LDA": 1402.0, "one-shot HSE06": 1290.3, "HSE06": 1285.9}, {"member": "4 layers", "note": "A film that we count as having left this phase is 0.35 J/m² lower in r²SCAN+rVV10. Any faces with which it leaves its phase are passed over, so its faces needn't be those that it has at other thicknesses.", "r²SCAN+rVV10": 993.4, "r²SCAN": 908.7, "PBEsol": 839.6, "LDA": 916.5, "one-shot HSE06": 858.3, "HSE06": 856.4}, {"member": "5 layers", "note": "A film that we count as having left this phase is 0.49 J/m² lower in r²SCAN+rVV10. Any faces with which it leaves its phase are passed over, so its faces needn't be those that it has at other thicknesses. Its cut leaves two unlike faces.", "r²SCAN+rVV10": 829.5, "r²SCAN": 758.2, "PBEsol": 711.8, "LDA": 789.0, "one-shot HSE06": 715.7, "HSE06": 714.2}, {"member": "6 layers", "note": "A film that we count as having left this phase is 0.37 J/m² lower in r²SCAN+rVV10. Any faces with which it leaves its phase are passed over, so its faces needn't be those that it has at other thicknesses.", "r²SCAN+rVV10": 672.4, "r²SCAN": 621.8, "PBEsol": 575.3, "LDA": 622.0, "one-shot HSE06": 592.4, "HSE06": 591.5}, {"member": "7 layers", "note": "Its cut leaves two unlike faces.", "r²SCAN+rVV10": 595.4, "r²SCAN": 545.8, "PBEsol": 516.2, "LDA": 571.2, "one-shot HSE06": 517.7, "HSE06": 516.8}, {"member": "8 layers", "r²SCAN+rVV10": 510.3, "r²SCAN": 477.1, "PBEsol": 441.9, "LDA": 474.0, "one-shot HSE06": 458.2, "HSE06": 457.7}, {"member": "12 layers", "r²SCAN+rVV10": 348.3, "r²SCAN": 333.0, "PBEsol": 308.6, "LDA": 324.8, "one-shot HSE06": 324.5}], "agreement": {"margin": 3.0, "all methods": {"on_each_member's_sign": {"agree": 8, "disagree": 0}, "on_each_pair's_order": {"agree": 28, "disagree": 0}}, "r²SCAN against r²SCAN+rVV10": {"on_each_member's_sign": {"agree": 8, "disagree": 0}, "on_each_pair's_order": {"agree": 28, "disagree": 0}, "mean_difference": -75.8, "mean_absolute_difference_as_percent_of_the_mean_size": 8.3, "mean_absolute_difference_in_changes_between_members_as_percent_of_their_mean_size": 10.3}, "PBEsol against r²SCAN+rVV10": {"on_each_member's_sign": {"agree": 8, "disagree": 0}, "on_each_pair's_order": {"agree": 28, "disagree": 0}, "mean_difference": -136.0, "mean_absolute_difference_as_percent_of_the_mean_size": 15.0, "mean_absolute_difference_in_changes_between_members_as_percent_of_their_mean_size": 17.5}, "LDA against r²SCAN+rVV10": {"on_each_member's_sign": {"agree": 8, "disagree": 0}, "on_each_pair's_order": {"agree": 28, "disagree": 0}, "mean_difference": -62.5, "mean_absolute_difference_as_percent_of_the_mean_size": 6.9, "mean_absolute_difference_in_changes_between_members_as_percent_of_their_mean_size": 8.4}, "one-shot HSE06 against r²SCAN+rVV10": {"on_each_member's_sign": {"agree": 8, "disagree": 0}, "on_each_pair's_order": {"agree": 28, "disagree": 0}, "mean_difference": -123.0, "mean_absolute_difference_as_percent_of_the_mean_size": 13.6, "mean_absolute_difference_in_changes_between_members_as_percent_of_their_mean_size": 17.5}, "HSE06 against r²SCAN+rVV10": {"on_each_member's_sign": {"agree": 7, "disagree": 0}, "on_each_pair's_order": {"agree": 21, "disagree": 0}, "mean_difference": -140.0, "mean_absolute_difference_as_percent_of_the_mean_size": 14.1, "mean_absolute_difference_in_changes_between_members_as_percent_of_their_mean_size": 17.7}}}, {"quantity": "the film's gap, in eV", "methods_and_checks": ["Single points, in VASP unless another code is named, on r²SCAN+rVV10 structures that the learned potential PET-MAD searched, at 0 K with static nuclei. One-shot HSE06 is HSE06's energy and levels on r²SCAN+rVV10's orbitals, without self-consistency. The crystals' ionisation energies in HSE06, one-shot or self-consistent, against 9 from photoemission on oxides and GaN: 7% off on average (our mark is 10%), and 3 are too large in size; the changes between them are 71% off (mark 50%), and 24 of 27 go the right way. This missed our marks. A search with twice the effort, from another seed, found a lower form, by over 0.02 J/m², in 0 of 40 bare films that keep their phase. The largest gain was 0.00 J/m², or 0% of their mean surface energy. The records give the forms so found, but a film with no such start may have missed as much. One-shot gaps are wider than self-consistent ones by 10% in TiO2, 32% in CeO2, and within 5% of them in our other compounds that had both."], "members": [{"member": "2 layers", "note": "A film that we count as having left this phase is 0.46 J/m² lower in r²SCAN+rVV10. Any faces with which it leaves its phase are passed over, so its faces needn't be those that it has at other thicknesses.", "r²SCAN+rVV10": 4.39, "one-shot HSE06": 5.51, "HSE06": 5.4}, {"member": "3 layers", "note": "A film that we count as having left this phase is 0.81 J/m² lower in r²SCAN+rVV10. Any faces with which it leaves its phase are passed over, so its faces needn't be those that it has at other thicknesses. Its cut leaves two unlike faces.", "r²SCAN+rVV10": 3.83, "one-shot HSE06": 4.91, "HSE06": 4.81}, {"member": "4 layers", "note": "A film that we count as having left this phase is 0.35 J/m² lower in r²SCAN+rVV10. Any faces with which it leaves its phase are passed over, so its faces needn't be those that it has at other thicknesses.", "r²SCAN+rVV10": 4.31, "one-shot HSE06": 5.49, "HSE06": 5.39}, {"member": "5 layers", "note": "A film that we count as having left this phase is 0.49 J/m² lower in r²SCAN+rVV10. Any faces with which it leaves its phase are passed over, so its faces needn't be those that it has at other thicknesses. Its cut leaves two unlike faces.", "r²SCAN+rVV10": 4.3, "one-shot HSE06": 5.5, "HSE06": 5.39}, {"member": "6 layers", "note": "A film that we count as having left this phase is 0.37 J/m² lower in r²SCAN+rVV10. Any faces with which it leaves its phase are passed over, so its faces needn't be those that it has at other thicknesses.", "r²SCAN+rVV10": 4.32, "one-shot HSE06": 5.5, "HSE06": 5.39}, {"member": "7 layers", "note": "Its cut leaves two unlike faces.", "r²SCAN+rVV10": 4.1, "one-shot HSE06": 5.33, "HSE06": 5.19}, {"member": "8 layers", "r²SCAN+rVV10": 4.31, "one-shot HSE06": 5.49, "HSE06": 5.38}, {"member": "12 layers", "r²SCAN+rVV10": 4.32, "one-shot HSE06": 5.51}], "agreement": {"margin": 0.05, "all methods": {"on_each_member's_sign": {"agree": 8, "disagree": 0}, "on_each_pair's_order": {"agree": 13, "disagree": 0, "too_close_to_tell": 15}}, "one-shot HSE06 against r²SCAN+rVV10": {"on_each_member's_sign": {"agree": 8, "disagree": 0}, "on_each_pair's_order": {"agree": 13, "disagree": 0, "too_close_to_tell": 15}, "mean_difference": 1.17, "mean_absolute_difference_as_percent_of_the_mean_size": 27.6, "mean_absolute_difference_in_changes_between_members_as_percent_of_their_mean_size": 29.1}, "HSE06 against r²SCAN+rVV10": {"on_each_member's_sign": {"agree": 7, "disagree": 0}, "on_each_pair's_order": {"agree": 11, "disagree": 0, "too_close_to_tell": 10}, "mean_difference": 1.06, "mean_absolute_difference_as_percent_of_the_mean_size": 25.0, "mean_absolute_difference_in_changes_between_members_as_percent_of_their_mean_size": 23.5}}}, {"quantity": "the crystal's ionisation energy through the film's faces, as their mean, in eV", "methods_and_checks": ["Single points, in VASP unless another code is named, on r²SCAN+rVV10 structures that the learned potential PET-MAD searched, at 0 K with static nuclei. One-shot HSE06 is HSE06's energy and levels on r²SCAN+rVV10's orbitals, without self-consistency. The crystals' ionisation energies in HSE06, one-shot or self-consistent, against 9 from photoemission on oxides and GaN: 7% off on average (our mark is 10%), and 3 are too large in size; the changes between them are 71% off (mark 50%), and 24 of 27 go the right way. This missed our marks. A search with twice the effort, from another seed, found a lower form, by over 0.02 J/m², in 0 of 40 bare films that keep their phase. The largest gain was 0.00 J/m², or 0% of their mean surface energy. The records give the forms so found, but a film with no such start may have missed as much. One-shot gaps are wider than self-consistent ones by 10% in TiO2, 32% in CeO2, and within 5% of them in our other compounds that had both."], "members": [{"member": "2 layers", "note": "A film that we count as having left this phase is 0.46 J/m² lower in r²SCAN+rVV10. Any faces with which it leaves its phase are passed over, so its faces needn't be those that it has at other thicknesses.", "r²SCAN+rVV10": 7.54, "one-shot HSE06": 8.3, "HSE06": 8.31}, {"member": "3 layers", "note": "A film that we count as having left this phase is 0.81 J/m² lower in r²SCAN+rVV10. Any faces with which it leaves its phase are passed over, so its faces needn't be those that it has at other thicknesses. Its cut leaves two unlike faces.", "r²SCAN+rVV10": 7.97, "one-shot HSE06": 8.73, "HSE06": 8.72}, {"member": "4 layers", "note": "A film that we count as having left this phase is 0.35 J/m² lower in r²SCAN+rVV10. Any faces with which it leaves its phase are passed over, so its faces needn't be those that it has at other thicknesses.", "r²SCAN+rVV10": 7.98, "one-shot HSE06": 8.74, "HSE06": 8.73}, {"member": "5 layers", "note": "A film that we count as having left this phase is 0.49 J/m² lower in r²SCAN+rVV10. Any faces with which it leaves its phase are passed over, so its faces needn't be those that it has at other thicknesses. Its cut leaves two unlike faces.", "r²SCAN+rVV10": 7.86, "one-shot HSE06": 8.62, "HSE06": 8.6}, {"member": "6 layers", "note": "A film that we count as having left this phase is 0.37 J/m² lower in r²SCAN+rVV10. Any faces with which it leaves its phase are passed over, so its faces needn't be those that it has at other thicknesses.", "r²SCAN+rVV10": 7.98, "one-shot HSE06": 8.74, "HSE06": 8.73}, {"member": "7 layers", "note": "Its cut leaves two unlike faces.", "r²SCAN+rVV10": 7.99, "one-shot HSE06": 8.75, "HSE06": 8.74}, {"member": "8 layers", "r²SCAN+rVV10": 7.97, "one-shot HSE06": 8.73, "HSE06": 8.72}, {"member": "12 layers", "r²SCAN+rVV10": 7.93, "one-shot HSE06": 8.69}], "agreement": {"margin": 0.05, "all methods": {"on_each_member's_sign": {"agree": 8, "disagree": 0}, "on_each_pair's_order": {"agree": 14, "disagree": 0, "too_close_to_tell": 14}}, "one-shot HSE06 against r²SCAN+rVV10": {"on_each_member's_sign": {"agree": 8, "disagree": 0}, "on_each_pair's_order": {"agree": 14, "disagree": 0, "too_close_to_tell": 14}, "mean_difference": 0.76, "mean_absolute_difference_as_percent_of_the_mean_size": 9.6, "mean_absolute_difference_in_changes_between_members_as_percent_of_their_mean_size": 0.0}, "HSE06 against r²SCAN+rVV10": {"on_each_member's_sign": {"agree": 7, "disagree": 0}, "on_each_pair's_order": {"agree": 11, "disagree": 0, "too_close_to_tell": 10}, "mean_difference": 0.751, "mean_absolute_difference_as_percent_of_the_mean_size": 9.5, "mean_absolute_difference_in_changes_between_members_as_percent_of_their_mean_size": 5.6}}}, {"quantity": "the mean surface stress, in N/m", "methods_and_checks": ["Single points, in VASP unless another code is named, on r²SCAN+rVV10 structures that the learned potential PET-MAD searched, at 0 K with static nuclei. One-shot HSE06 is HSE06's energy and levels on r²SCAN+rVV10's orbitals, without self-consistency. It hasn't been checked against measurements. A search with twice the effort, from another seed, found a lower form, by over 0.02 J/m², in 0 of 40 bare films that keep their phase. The largest gain was 0.00 J/m², or 0% of their mean surface energy. The records give the forms so found, but a film with no such start may have missed as much."], "members": [{"member": "2 layers", "note": "A film that we count as having left this phase is 0.46 J/m² lower in r²SCAN+rVV10. Any faces with which it leaves its phase are passed over, so its faces needn't be those that it has at other thicknesses.", "r²SCAN+rVV10": -2.0}, {"member": "3 layers", "note": "A film that we count as having left this phase is 0.81 J/m² lower in r²SCAN+rVV10. Any faces with which it leaves its phase are passed over, so its faces needn't be those that it has at other thicknesses. Its cut leaves two unlike faces.", "r²SCAN+rVV10": -0.91}, {"member": "4 layers", "note": "A film that we count as having left this phase is 0.35 J/m² lower in r²SCAN+rVV10. Any faces with which it leaves its phase are passed over, so its faces needn't be those that it has at other thicknesses.", "r²SCAN+rVV10": -0.79}, {"member": "5 layers", "note": "A film that we count as having left this phase is 0.49 J/m² lower in r²SCAN+rVV10. Any faces with which it leaves its phase are passed over, so its faces needn't be those that it has at other thicknesses. Its cut leaves two unlike faces.", "r²SCAN+rVV10": 1.3}, {"member": "6 layers", "note": "A film that we count as having left this phase is 0.37 J/m² lower in r²SCAN+rVV10. Any faces with which it leaves its phase are passed over, so its faces needn't be those that it has at other thicknesses.", "r²SCAN+rVV10": -0.75}, {"member": "7 layers", "note": "Its cut leaves two unlike faces.", "r²SCAN+rVV10": 1.72}, {"member": "8 layers", "r²SCAN+rVV10": -0.68}, {"member": "12 layers", "r²SCAN+rVV10": -0.83}]}]}